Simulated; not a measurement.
{"formula": "Sr2Cu3InGe4", "space_group": "P-4m2", "property": "plasma frequency and Fermi velocity", "method": {"name": "r²SCAN", "program": "The DFT code and BoltzTraP2 26.3.1", "known_error": "In our tests on 28 metals, its plasma frequencies missed the measured ones by 13% in the median and were mostly too high, most of all in the magnets Fe and FeSn, at 1.7 and 2.6 times the measured."}, "notes": ["BoltzTraP2 interpolated the bands from 252 irreducible k-points. The sums over the Fermi surface are at 300 K, without spin–orbit coupling. The plasma frequency is Drude's, unscreened. All electrons are taken to have one mean free path λ, which isn't calculated. Correlations that make electrons heavier are left out."], "values": {"plasma_frequency_eV": 4.16, "rms_fermi_velocity_1e5_m_per_s": 6.95, "resistivity_times_mean_free_path_1e-16_ohm_m2": 21.0, "lowest_plasma_frequency_eV": 2.67, "highest_plasma_frequency_eV": 4.73, "resistivity_times_mean_free_path_along_best_axis_1e-16_ohm_m2": 17.0, "resistivity_times_mean_free_path_along_worst_axis_1e-16_ohm_m2": 40.0}, "structure": {"cell": {"a": 4.271, "c": 10.828}, "sites": [["Sr", "2g", 0, 0.5, 0.2628], ["Cu", "1a", 0, 0, 0], ["Cu", "2g", 0, 0.5, 0.6227], ["In", "1b", 0.5, 0.5, 0], ["Ge", "1c", 0.5, 0.5, 0.5], ["Ge", "1d", 0, 0, 0.5], ["Ge", "2g", 0, 0.5, 0.8495]], "relaxed_in": "r²SCAN", "starting_structure": "a calculated one from the Alexandria database"}, "ground_state": {"method": "r²SCAN", "program": "dft", "energy_above_hull_meV_per_atom": 34, "magnetic_order": "none"}, "notes_on_the_results": {"notes": ["The plasma frequency is 4.73 eV in the ab plane and 2.67 along c, with a root mean square of 4.16. On their own k-mesh, these sums have 0.27 states per eV and atom at the Fermi level.", "The resistivity times λ is 17.0 × 10⁻¹⁶ Ω m² in the ab plane and 40.0 along c, with a harmonic mean of 21.0."]}, "run_times": {"this_property": ["r²SCAN single point with band energies (10 atoms, 256 k-points, bands at 50 k-points): 27 s on 4 vCPUs (AMD EPYC).", "r²SCAN single point with band energies, 4 runs (10 atoms, 256 k-points): from 15 s (bands at 112 k-points) to 38 s (bands at 320 k-points) on 16 vCPUs (AMD EPYC), summing to 1.8 min.", "BoltzTraP2, band interpolation and Boltzmann transport, 3 runs (10 atoms, 4 bands): from 4 s (50 irreducible k-points) to 6 s (112 irreducible k-points) on 4 vCPUs (Intel Xeon), summing to 15 s.", "Together these used 31 vCPU-minutes."]}}